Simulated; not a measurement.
{"formula": "AgCu2PS4", "space_group": "Pmn2_1", "property": "point defect", "of": {"defect": "Cu vacancy"}, "method": {"name": "r²SCAN supercell at one k-point, searched from several starting structures in PBEsol, corrected for its size, and set against HSE06's band edges", "program": "VASP 6.6.1, with our DFT code for the band edges and the permittivity, and pydefect 0.10.1 for the correction", "known_error": "This sort of defect wasn't checked systematically, but donors' levels deeper than 0.1 eV were 0.4 eV from measured ones on average, and anion vacancies' 0.6 eV; formation energies were 0.5 eV off for Schottky and Frenkel pairs, nearly all in halides, and a like calculation of neutral oxygen vacancies was 0.8 eV off."}, "notes": ["Charges from +1 to −1 were calculated, in a supercell of 64 atoms whose images lie 11.6 Å apart. There, at one mean-value k-point, away from Γ, VASP relaxed six defect structures with PBEsol, and then, with r²SCAN, the best at each charge that the defect held. A relaxation stops, often at its first step in the second functional, once it is predicted to gain under 4 meV more in the first or 8 meV in the second, and that gain is counted. One that runs out of steps may have up to 50 meV left. The size correction (after Kumagai and Oba) uses a static permittivity of 9.3 to 9.8 by axis.", "The remaining notes are on the crystal's structure and ground state.", "r²SCAN puts Cu's and Ag's filled d levels too high, so such a compound's gap is typically 0.6 to 1.1 eV too narrow, and can close."], "caution": "Some of these results are doubtful; see the notes after them.", "values": {"host_band_gap_eV": 2.42, "stable_charges": [0, -1], "transition_levels": [{"charges": "0/-1", "above_valence_band_eV": 0.11, "below_conduction_band_eV": 2.31, "kind": "shallow acceptor"}], "formation_energy_with_fermi_level_at_valence_band_top_eV": {"0": 0.4, "-1": 0.51}, "formation_energy_with_fermi_level_in_mid_gap_eV": -0.7, "growth_for_these_energies": {"favours_the_defect": "most", "chemical_potentials_from_elements_at_0_K_eV": {"Cu": -0.72}, "in_equilibrium_with": ["solid Ag₃PS₄ from the Materials Project", "solid Cu₂PS₄ from Alexandria"]}, "opposite_growth": {"chemical_potentials_from_elements_at_0_K_eV": {"Cu": -0.27}, "in_equilibrium_with": ["elemental Ag", "solid Cu₃PS₄ from the Materials Project"], "adds_to_formation_energy_eV": 0.45}}, "structure": {"cell": {"a": 7.634, "b": 6.267, "c": 6.176}, "sites": [["Ag", "2a", 0, 0.1481, 0], ["Cu", "4b", 0.2486, 0.3189, 0.501], ["P", "2a", 0, 0.813, 0.5087], ["S", "2a", 0, 0.1344, 0.5936], ["S", "2a", 0, 0.7789, 0.1741], ["S", "4b", 0.2204, 0.6624, 0.6334]], "relaxed_in": "r²SCAN", "starting_structure": "a calculated one from the Materials Project"}, "ground_state": {"method": "r²SCAN", "program": "our DFT code", "energy_above_hull_meV_per_atom": 0, "magnetic_order": "none"}, "notes_on_the_results": {"notes": ["Aligned by the mean electrostatic potential, HSE06's valence-band top lies 0.68 eV below r²SCAN's, and its conduction-band bottom 0.20 eV above r²SCAN's, whose gap is 1.53 eV with the supercell's settings. Unless it is said below, a deep level stays put while those edges move, so its depth changes by that edge's shift.", "The level (0/−1) is shallow: no deeper state of its hole was found by a search that began in PBEsol, and a hydrogen-like model with a calculated band mass of 0.77 free-electron masses binds it by roughly 0.11 eV.", "At a charge of −1, its 4 nearest S (at first 2.28 to 2.31 Å away) move about 0.05 Å inwards.", "With the Fermi level less than 1.91 eV below the conduction-band bottom its energy is below zero, so it would form until it had pushed the Fermi level back.", "HSE06 often makes so wide a gap too narrow, by a few tenths of an eV or, in the widest, by over 2 eV, so levels may lie further from one edge or both than is given, and one just inside the true gap may be missed. The edges' error also passes into the formation energies of charged states, and of those with a shallow or localised carrier."]}, "run_times": {"this_property": ["Our DFT code, r²SCAN single point (16 atoms, 36 k-points): 14 s on 4 vCPUs (AMD EPYC).", "Our DFT code, HSE06 single point with band energies (16 atoms, 36 k-points, bands at 4 k-points): 96 s on 16 vCPUs (AMD EPYC).", "Our DFT code, r²SCAN single point with band energies (16 atoms, 64 k-points, bands at 4 k-points): 18 s on 4 vCPUs (AMD EPYC).", "Our DFT code, r²SCAN DFPT Γ-point phonons, permittivity and Born charges with their ground state (16 atoms, 54 k-points, 54-point k-mesh for the density and further k-points of its own for the field's response): 81 s on 16 vCPUs (AMD EPYC).", "pydefect, finite-size charge corrections, 5 runs: 2 s each on 4 vCPUs (Intel Xeon), summing to 10 s.", "Its runs, timed or not, include those on the perfect crystal, and any on an element, but not those behind its hull of competing phases."]}}